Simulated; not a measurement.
{"formula": "Nb2B3", "space_group": "Cmcm", "property": "dilute substitutional solute", "of": {"solute": "Al"}, "method": {"name": "r²SCAN supercell, relaxed in a fixed cell and corrected for its strain", "program": "dft", "known_error": "In pure non-magnetic metals, plain r²SCAN missed 22 measured heats of solution by 0.13 eV on average and up to 0.5, 32 changes of volume by 0.6 Å³ and up to 3.8, with transition metals' the worst, and 18 bindings with a vacancy by 0.07 eV and up to 0.2, and all three heats at saturation were 0.3 to 0.7 eV too high; no compound was checked."}, "notes": ["One atom of Al took the place of one of Nb or B in a supercell of 90 atoms that repeats every 9.4 Å, and the atoms were relaxed in the fixed cell. Each of five unlike sites was calculated.", "An element's sites are numbered in the order in which the structure lists them."], "structure": {"cell": {"a": 3.308, "b": 19.487, "c": 3.128}, "sites": [["Nb", "4c", 0, 0.0689, 0.25], ["Nb", "4c", 0, 0.7975, 0.25], ["B", "4c", 0, 0.3844, 0.25], ["B", "4c", 0, 0.477, 0.25], ["B", "4c", 0, 0.6652, 0.25]], "relaxed_in": "r²SCAN", "starting_structure": "a calculated one from the Materials Project"}, "values": {"replaces": "Nb", "site": ["Nb", "4c", 0, 0.7975, 0.25], "heat_of_solution_from_its_element_eV": 0.59, "chemical_potential_of_the_replaced_atom_for_that_heat_from_its_element_eV": -1.39, "heat_of_solution_at_saturation_eV": 0.77, "change_of_volume_Å3_per_solute_atom": -2.8}, "ground_state": {"method": "r²SCAN", "program": "dft", "energy_above_hull_meV_per_atom": 0, "magnetic_order": "none"}, "notes_on_the_results": {"notes": ["Its heat of solution on Nb2 is 0.59 eV, counted from fcc Al (space group Fm-3m). That is for the growth of the host that favours the solute most, with a chemical potential, counted from the element at 0 K, of −1.39 eV for Nb, in equilibrium with solid Nb₅B₁₂ from our own calculations. The heat would be 1.16 eV on Nb1, 2.31 eV on B3, 2.95 eV on B1 and 3.05 eV on B2, in the growth that favours each. So those differences needn't be site preferences. The Al prefers the site of Nb2 to that of B3 by 1.85 eV where the host is grown poorest in Nb, and the site of Nb2 to that of B3 by 1.53 eV where it is poorest in B. At saturation the heat on Nb2 is 0.77 eV, with chemical potentials, counted from the elements at 0 K, of −0.18 eV for Al and −1.39 eV for Nb, in equilibrium with solid NbAl₃ from the Materials Project and solid Nb₅B₁₂ from our own calculations. That heat depends on how stable solid Nb₅B₁₂ really is, for which only a predicted structure was used. The higher the heat at saturation, the less dissolves.", "With the Al on Nb2, relaxing moves the nearest atoms: 7 B by under 0.01 Å on average. The Al ends 0.07 Å off the site, and as nearest neighbours has 7 B at 2.40 to 2.55 Å and 4 Nb at 2.88 Å. By the cell's stress and the host's bulk modulus, each atom of Al would shrink the crystal by 2.8 Å³, or 27% of a mean atom's volume. This state has no moments, and no run started with one on the solute.", "On Nb1 the Al would change the volume by −2.3 Å³, and has 12 B at 2.42 to 2.45 Å. On B3 it would change the volume by +9.9 Å³, and has 2 B at 2.05 Å. On B1 it would change the volume by +10.2 Å³, and has 3 B at 2.01 Å. On B2 it would change the volume by +10.5 Å³, and has 3 B at 1.99 Å.", "No site between the atoms was calculated. Each cell was relaxed again after the Al had been pushed 0.3 Å off its place, so that no symmetry could hold it. That gained no more than 0.02 eV. A lower form may still have been missed. Zero-point motion and the entropy of vibrations are left out."]}, "run_times": {"this_property": ["Choice of a supercell: 3 s on 16 vCPUs (AMD EPYC).", "r²SCAN single point, 13 runs: from 18 s (10 atoms, 1,296 k-points) to 2.9 min (90 atoms, 144 k-points) on 16 vCPUs, summing to 16 min.", "r²SCAN relaxation in a fixed cell, 15 runs (90 atoms, 16 k-points): from 25 s (4 steps) to 57 s (5 steps) on 16 vCPUs (AMD EPYC), summing to 10 min.", "Together these used 6.9 vCPU-hours.", "Its runs, timed or not, include those on the perfect crystal, but not any shared ones behind its elements' energies and its competing phases."]}}